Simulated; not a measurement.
{"formula": "Y5Al", "space_group": "P4/mmm", "property": "surface energy and work function", "of": {"face": "(1 0 0)", "termination": "half a plane of Y, with Y2Al at 1.85 Å beneath it as cut"}, "method": {"name": "r²SCAN on a slab", "program": "dft", "known_error": "In our r²SCAN tests on four faces of Fe and Ni, work functions were 0.25 to 1.0 eV too low, and Fe's mean surface energy matched measurement; other magnets' are untested."}, "notes": ["The slab was started in the crystal's magnetic order, and no other was tried at the face.", "The surface stress is rough: in our test on one face of a metal, it went from 0.8 to 1.9 N/m with the mesh and the thickness.", "The moments are sizes, for each element's outermost atoms, however deep those lie. Each is within a sphere whose radius is about 0.4 of its atom's shortest bond, so a change in that bond at the face changes the value by that alone.", "The cut leaves half of one plane on each side, and a face that ends in a whole plane can have very different values.", "The cut breaks 26.4 Y–Y (3.54 to 3.69 Å) and 8.1 Y–Al (3.17 Å) bonds per nm², for the two new faces together.", "The slab is bare and stoichiometric. A learned potential (PET-OMat) chose its cut and starting positions, from which r²SCAN relaxed it, with its middle held. A reconstruction may have been missed, and no other thickness was tried.", "The remaining notes are on the crystal's structure and ground state.", "r²SCAN can give a metal moments that are too large, or that the real one lacks, and can choose the wrong order."], "structure": {"cell": {"a": 3.691, "c": 13.343}, "sites": [["Y", "1a", 0, 0, 0], ["Y", "2g", 0, 0, 0.3657], ["Y", "2h", 0.5, 0.5, 0.1863], ["Al", "1d", 0.5, 0.5, 0.5]], "relaxed_in": "r²SCAN", "starting_structure": "a calculated one from the Alexandria database", "slab": {"atoms": 36, "thickness_A": 11.1, "surface_cell": {"a": 3.69, "b": 26.69, "gamma": 90.0}}}, "values": {"surface_energy_J_per_m2": 1.14, "work_function_eV": 3.12, "tensile_surface_stress_averaged_over_directions_N_per_m": 0.8, "outer_atoms_move_out_from_slab_middle_A": {"Y": -0.15}, "moment_within_spheres_of_topmost_atoms_μB": {"Y": 0.2}, "their_moment_within_spheres_in_the_crystal_μB": {"Y": {"least": 0.27, "greatest": 0.62}}}, "ground_state": {"method": "r²SCAN", "program": "dft", "energy_above_hull_meV_per_atom": 49, "magnetic_order": "antiferromagnetic"}, "notes_on_the_results": {"notes": ["Another cut of this face gives 1.16 J/m², as the mean of its two sides.", "Another cut of this face gives 1.17 J/m²."]}, "run_times": {"this_property": ["The learned potential PET-OMat, first guess at the structure, which DFT may not use (12 atoms): 10 s on 4 vCPUs (AMD EPYC).", "The learned potential PET-OMat, screening and relaxations of candidate slabs, 4 runs: from 34 s (at most 144 atoms, 1 face) to 4.3 min (at most 96 atoms, 13 faces) on 16 vCPUs, summing to 7.3 min.", "r²SCAN relaxation in a fixed cell, 9 runs (spin-polarised, cell with vacuum): from 47 s (12 atoms, 100 k-points, 4 steps) to 18 min (36 atoms, 20 k-points, 5 steps) on 16 vCPUs, summing to 64 min.", "r²SCAN single point, 10 runs (spin-polarised): from 27 s (12 atoms, 675 k-points) to 9.1 min (48 atoms, 30 k-points, cell with vacuum) on 16 vCPUs, summing to 46 min.", "Together these used 31 vCPU-hours.", "These runs were for 7 cuts of its faces together."]}}